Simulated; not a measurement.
{"formula": "MgCdSe2", "space_group": "P3m1", "property": "point defect", "of": {"defect": "interstitial Se"}, "method": {"name": "r²SCAN+rVV10 supercell at one k-point, searched from several starting structures in PBEsol, corrected for its size, and set against HSE06's band edges", "program": "VASP 6.6.1, with our DFT code for the band edges and the permittivity, and pydefect 0.10.1 for the correction"}, "notes": ["Charges from +2 to −2 were calculated, in a supercell of 48 atoms whose images lie 11.0 Å apart. There, at one mean-value k-point, away from Γ, VASP relaxed 16 defect structures with PBEsol, and then, with r²SCAN+rVV10, the best at each charge that the defect held. A relaxation stops, often at its first step in the second functional, once it is predicted to gain under 4 meV more in the first or 8 meV in the second, and that gain is counted. One that runs out of steps may have up to 50 meV left. The size correction (after Kumagai and Oba) uses a static permittivity of 7.8 to 8.2 by axis.", "The remaining notes are on the crystal's structure and ground state.", "The gap in r²SCAN+rVV10 is typically 20 to 30% too narrow, by our tests."], "caution": "Some of these results are doubtful; see the notes after them.", "structure": {"cell": {"a": 4.262, "c": 6.922}, "sites": [["Mg", "1a", 0, 0, 0], ["Cd", "1b", "1/3", "2/3", 0.4932], ["Se", "1a", 0, 0, 0.6285], ["Se", "1b", "1/3", "2/3", 0.1111]], "relaxed_in": "r²SCAN+rVV10", "starting_structure": "a calculated one from the Open Quantum Materials Database"}, "values": {"host_band_gap_eV": 2.36, "stable_charges": [2, 1, 0, -2], "transition_levels": [{"charges": "+2/+1", "above_valence_band_eV": 0.26, "below_conduction_band_eV": 2.11}, {"charges": "+1/0", "above_valence_band_eV": 0.42, "below_conduction_band_eV": 1.94}, {"charges": "0/-2", "above_valence_band_eV": 2.07, "below_conduction_band_eV": 0.29}], "formation_energy_with_fermi_level_at_valence_band_top_eV": {"+2": 0.85, "+1": 1.11, "0": 1.53, "-2": 5.68}, "formation_energy_with_fermi_level_in_mid_gap_eV": 1.53, "growth_for_these_energies": {"favours_the_defect": "most", "chemical_potentials_from_elements_at_0_K_eV": {"Se": -0.07}, "in_equilibrium_with": ["the phases into which the crystal would decompose, in its place", "solid MgSe from the Materials Project", "solid MgSe₂ from the Materials Project"]}, "opposite_growth": {"chemical_potentials_from_elements_at_0_K_eV": {"Se": -1.45}, "in_equilibrium_with": ["the phases into which the crystal would decompose, in its place", "elemental Cd", "solid CdSe from the Materials Project"], "adds_to_formation_energy_eV": 1.39}, "unpaired_electrons": {"+2": 0, "+1": 1, "0": 0, "-2": 0}}, "ground_state": {"method": "r²SCAN+rVV10", "program": "our DFT code", "energy_above_hull_meV_per_atom": 13, "magnetic_order": "none"}, "notes_on_the_results": {"notes": ["Aligned by the mean electrostatic potential, HSE06's valence-band top lies 0.30 eV below r²SCAN+rVV10's, and its conduction-band bottom 0.18 eV above r²SCAN+rVV10's, whose gap is 1.88 eV with the supercell's settings. Unless it is said below, a deep level stays put while those edges move, so its depth changes by that edge's shift.", "The level (0/−2) takes more than one electron at once (negative U), and there the charge −1 lies 0.17 eV higher with its hole self-trapped (and its self-interaction taken out).", "At a charge of −2, it has 3 Mg at 2.63 Å, 3 Cd at 2.82 Å and 3 Se at 3.20 Å. At a charge of 0, it has 1 Se at 2.41 Å and 3 Mg at 2.49 to 2.77 Å, and one Se atom has moved 1.3 Å away from it. At a charge of +1, with one unpaired electron and 57% of the atoms' spin on one Se, it has 1 Se at 2.35 Å and 1 Mg at 2.61 Å, and one Mg atom has moved 1.3 Å away from it. At a charge of +2, it has 2 Se at 2.39 to 2.60 Å and 1 Mg at 2.58 Å, and one Mg atom has moved 1.6 Å away from it.", "These energies put the crystal 13 meV per atom above its competing phases of other formulas, which is within the functional's error, so it is taken as level with them, which narrows the chemical potentials' range or fixes them. From its element at 0 K, whatever else that would form, it costs 0.07 eV less.", "The following capture's numbers are only for information, and aren't settled, since one of its two states is never stable. At a charge of −1 the defect can capture an electron from the conduction-band bottom, which frees 0.46 eV. The atoms then move, by 4.7 amu^½ Å in mass-weighted distance, and give 0.81 eV to phonons, which is more than that, so it gives off no light. Of that relaxation, 0.16 eV is the correction for the cell's size, mostly for the ions' polarisation beyond it. The motion and its forces are only those within the cell. By the forces that set off that motion, the phonons' mean energy is 26 meV, and so the Huang–Rhys factor is 31. The two states' parabolas cross 0.04 eV up, which is the classical barrier to capture without light. Any error in HSE06's gap passes into these energies. This capture is at the level (−1/−2), 1.91 eV above the valence-band top and 0.46 eV below the conduction-band bottom. That isn't among the levels above, since the state at a charge of −1 misses being stable by 0.17 eV where it comes nearest. In that state the hole traps itself. It is shared by two Se, which close from 3.19 to 2.86 Å and hold 42% and 30% of its orbital.", "That near the valence-band top, and at so high a charge, (+2/+1) may not lie in the gap at all, given the error of the correction for the cell's size. That near the conduction-band bottom, and at so high a charge, (0/−2) may not lie in the gap at all, given the error of the correction for the cell's size.", "With the Fermi level at the valence-band top, the formation energy is 3.77 eV at a charge of −1. By these runs that charge is never stable.", "The level (+2/+1) lies inside r²SCAN's own valence band, and would leave the gap if it moved with that edge to HSE06's. The charge +1 is stable by only 0.08 eV, which is within this method's error, so it may not be stable at all. Each charge's spin was chosen at a k-point that splits degenerate levels, and in PBEsol unless another came close there, so a higher one may be the true one. Only its likeliest places were calculated, so a lower one may have been missed. Only the nearest neighbours are listed, so longer bonds may be left out."], "on_the_method": {"known_error": "This sort of defect wasn't checked systematically, but donors' levels deeper than 0.1 eV were 0.4 eV from measured ones on average, and anion vacancies' 0.6 eV; formation energies were 0.5 eV off for Schottky and Frenkel pairs, nearly all in halides, and a like calculation of neutral oxygen vacancies was 0.8 eV off."}}, "run_times": {"this_property": ["Our DFT code, r²SCAN single point, 2 runs (4 atoms): 7 s (108 k-points) and 9 s (450 k-points) on 4 vCPUs (AMD EPYC).", "Our DFT code, r²SCAN single point with band energies, 2 runs (4 atoms, 108 k-points): 6 s (bands at 3 k-points) and 8 s (bands at 69 k-points) on 4 vCPUs (AMD EPYC).", "Our DFT code, HSE06 single point (4 atoms, 108 k-points): 12 s on 16 vCPUs (Intel Xeon).", "Our DFT code, r²SCAN single point with band energies (4 atoms, 240 k-points, bands at 4 k-points): 10 s on 4 vCPUs (Intel Xeon).", "Our DFT code, r²SCAN DFPT Γ-point phonons, permittivity and Born charges with their ground state (4 atoms, 196 k-points, further k-points of its own for the field's response): 58 s on 4 vCPUs (Intel Xeon).", "pydefect, finite-size charge corrections, 24 runs: 2 to 3 s each on 4 vCPUs (AMD EPYC), summing to 54 s.", "Its runs, timed or not, include those on the perfect crystal, and any on an element, but not those behind its hull of competing phases."]}}